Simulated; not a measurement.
{"formula": "Li2AgSn2", "space_group": "I4_1/amd", "property": "phonon-limited electrical resistivity", "method": {"name": "Harmonic phonons and their coupling to the electrons by linear response in r²SCAN, without spin–orbit coupling, and then the Boltzmann equation, whose result our own script scales to the converged plasma energy", "program": "dft", "known_error": "In our tests it gave 0.35 to 1.6 times the measured resistivities of 37 compounds, and typically 0.85 times."}, "notes": ["The mesh of phonons stands for a supercell 14 Å wide. The electrons' smearing of 0.4 eV, with which the phonons were calculated, can hide a weak charge-density wave. For the sums over the Fermi surface, the phonons and their coupling were interpolated onto a much denser mesh.", "The resistivity that is given without an axis is the inverse of the conductivity's mean over directions, the mean free path is a mean too, and the plasma energy a root mean square.", "In our tests on 20 superconductors, λ in r²SCAN was typically 1.5 times the value inferred from experiment."], "caution": "Some of these results are doubtful; see the notes after them.", "structure": {"origin_choice": 2, "cell": {"a": 4.57, "c": 20.14}, "sites": [["Li", "8e", 0, 0.25, 0.0502], ["Ag", "4a", 0, 0.75, 0.125], ["Sn", "8e", 0, 0.25, 0.2035]], "relaxed_in": "r²SCAN", "starting_structure": "a calculated one from the Materials Project"}, "values": {"resistivity_300K_microohm_cm": 16, "resistivity_by_axis_300K_microohm_cm": {"a": 14, "c": 22}, "resistivity_rise_300K_percent_per_K": 0.36, "resistivity_77K_microohm_cm": 2.7, "resistivity_of_8nm_wire_along_best_of_three_axes_300K_microohm_cm": 41, "current_weighted_mean_free_path_300K_nm": 15, "drude_lifetime_300K_fs": 15, "electronic_thermal_conductivity_by_wiedemann_franz_300K_W_per_m_K": 46, "plasma_energy_eV": 4.5, "plasma_energy_by_axis_eV": {"a": 4.7, "c": 3.9}, "root_mean_square_fermi_speed_1e6_m_per_s": 0.84, "states_of_both_spins_at_fermi_level_per_eV_per_atom": 0.23, "electron_phonon_coupling_lambda": 0.3, "transport_electron_phonon_coupling": 0.29, "phonon_energy_below_which_half_of_the_transport_coupling_lies_meV": 16, "phonon_energy_below_which_half_of_the_resistivity_at_77K_lies_meV": 9.0}, "ground_state": {"method": "r²SCAN", "program": "dft", "energy_above_hull_meV_per_atom": 0, "magnetic_order": "none"}, "notes_on_the_results": {"notes": ["In μΩ cm, the resistivity is 1207 times the transport coupling, λ_tr, over the square of the plasma energy in eV, times 0.96 for how fully 300 K excites the phonons, and times 0.97 for the rest: the current favours the states that scatter least, and the bands change within kT of the Fermi level. The rise with temperature and the value at 77 K are by Ziman's formula, which at 77 K lay 10 to 80% above the full Boltzmann equation in our tests.", "The wire is a square one along a, the best of three directions at right angles, whose walls scatter every electron diffusely. Wires in other directions may differ: in our two tests on cubic metals, they gave up to 7% more in NiAl, and about twice as much in ReO₃.", "The mean free path isn't scaled to the converged plasma energy, and its convergence with the mesh for the Fermi surface wasn't checked. With an eighth of the points on the mesh for the Fermi surface, the resistivity comes out within 1%, and the wire's differs by under 1%. The full mesh's density of states is within 3% of the converged one. The phonons' own mesh wasn't refined. The phonons were calculated directly at none of the wavevectors that would double the primitive cell, so an instability there could be missed."]}, "run_times": {"this_property": ["r²SCAN single point, 2 runs (10 atoms): 6 s (75 k-points) and 13 s (512 k-points) on 4 vCPUs (AMD EPYC).", "r²SCAN relaxation (10 atoms, 243 k-points, 2 steps): 6 s on 16 vCPUs (AMD EPYC).", "r²SCAN DFPT electron–phonon coupling with its ground state, Boltzmann resistivity and Eliashberg equations (10 atoms, 72 k-points, 9-point q-mesh, 1,944-point fine k- and q-mesh): 24 min on 32 vCPUs (AMD EPYC).", "Together these used 13 vCPU-hours."]}}